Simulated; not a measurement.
{"formula": "AgSbF6", "space_group": "Fm-3m", "property": "spin–orbit splittings at the band edges", "method": {"name": "r²SCAN with spin–orbit coupling", "program": "dft", "known_error": "In our tests on 11 semiconductors with no atom heavier than tellurium, r²SCAN's split-off energies were typically 5% under the measured ones (in Carrier and Wei, arXiv:cond-mat/0403409), while its gaps are usually too narrow, and its spin splittings have had only one test against measurement (Sakano et al., arXiv:1205.3005)."}, "notes": ["The bands, and so the gap, were made self-consistent with spin–orbit coupling, with no atom moved.", "The crystal has an inversion, which with time reversal keeps every level twofold, so no band's spins are split.", "Coordinates of k are in the reciprocal axes of the conventional cell.", "The remaining notes are on the crystal's structure and ground state.", "r²SCAN puts Cu's and Ag's filled d levels too high, so such a compound's gap is typically 1 to 2 eV too narrow, and can close."], "caution": "The crystal's structure or ground state is in some doubt; see the notes after the results.", "values": {"r²SCAN_gap_without_the_coupling_eV": 2.2, "r²SCAN_gap_with_the_coupling_eV": 2.12, "valence_top_at": "near k = (0.83, 0, 0)", "conduction_bottom_at": "Γ", "valence_spin_splitting_meV": 0, "valence_spin_splitting_coefficient_α_eV_Å": 0, "conduction_spin_splitting_meV": 0, "conduction_spin_splitting_coefficient_α_eV_Å": 0}, "structure": {"cell": {"a": 8.64}, "sites": [["Ag", "4a", 0, 0, 0], ["Sb", "4b", 0.5, 0.5, 0.5], ["F", "24e", 0.2802, 0, 0]], "relaxed_in": "r²SCAN", "starting_structure": "a calculated one from the Open Quantum Materials Database"}, "ground_state": {"method": "r²SCAN", "program": "dft", "energy_above_hull_meV_per_atom": 19, "magnetic_order": "none"}, "notes_on_the_results": {"notes": ["Without the coupling, neither edge is a threefold level that lies clear of the other bands, so no split-off energy is given.", "The remaining notes are on the crystal's structure and ground state.", "The crystal lies 19 meV per atom above another structure of this formula, a measured one (COD 1509330) in space group Ia-3."]}, "run_times": {"this_property": ["r²SCAN+SOC single point with band energies (8 atoms, 4×4×4 k-mesh, with a search for the band edges over many further k-points): 5 s on 16 vCPUs (AMD EPYC)."]}}